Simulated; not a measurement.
{"formula": "BaZn2GaGe", "space_group": "I4mm", "property": "relaxed structure and formation energy", "method": {"name": "r²SCAN", "program": "dft", "known_error": "On alloys and other crystals with few anions or none in our tests, it missed measured formation enthalpies by 0.05 eV per atom and volumes by 1.5% on average. Its competing phases and elements may have used one too. Put on one zero, their energies agreed within 0.13 meV per atom in nine of ten, but about one magnetic run in fifty ended in another state."}, "notes": ["A learned potential took the relaxation's first steps, and DFT finished it. No distortion of lower symmetry was looked for, except any that an order of spins or orbitals brings, so the crystal may be unstable against one.", "The hull is built from a list of measured and predicted phases of these elements, in the same method. Most of those were relaxed by a learned potential and then loosely by DFT, which in a few left the potential's cell as it was.", "The states at the Fermi level are averaged over about 0.1 eV.", "The formation energy is relative to bcc Ba, hcp Zn, α-Ga and diamond Ge.", "Our list of phases has no other structure of this formula, so none was compared."], "values": {"formation_energy_eV_per_atom": -0.433, "energy_above_hull_meV_per_atom": 11, "cohesive_energy_eV_per_atom": 2.77, "band_gap_eV": 0.0, "states_at_fermi_level_per_eV_per_atom": 0.33, "unenhanced_sommerfeld_coefficient_mJ_per_K2_per_mol_of_atoms": 0.77, "density_g_per_cm3": 6.29, "volume_Å3_per_atom": 21.69, "magnetic_order": "none", "dimensions_of_bonding": 3, "is_polar": true, "nearest_neighbours_Å": {"Zn–Ga": 2.61, "Ga–Ge": 2.64, "Ba–Ge": 3.42}, "neighbours": {"Ba": "4 Ge at 3.42 Å, 4 Ga at 3.43 Å and 8 Zn (4 at 3.50 and 4 at 3.53 Å)", "Zn": "2 Ga at 2.61 Å, 2 Ge at 2.65 Å, 4 Zn at 3.16 Å and 4 Ba (2 at 3.50 and 2 at 3.53 Å) [distorted cuboctahedron]", "Ga": "4 Zn at 2.61 Å, 1 Ge at 2.64 Å and 4 Ba at 3.43 Å", "Ge": "1 Ga at 2.64 Å, 4 Zn at 2.65 Å and 4 Ba at 3.42 Å"}, "lowest_mixture_of_other_formulas": [{"formula": "BaZn13", "space_group": "Fm-3c", "share_of_atoms": 0.28, "formation_energy_eV_per_atom": -0.216, "structure_is_from": "the Materials Project"}, {"formula": "Ba3Zn2Ge4", "space_group": "C2/m", "share_of_atoms": 0.27, "formation_energy_eV_per_atom": -0.62, "structure_is_from": "Alexandria"}, {"formula": "BaGa4", "space_group": "I4/mmm", "share_of_atoms": 0.25, "formation_energy_eV_per_atom": -0.509, "structure_is_from": "the Materials Project"}, {"formula": "BaZn2Ge2", "space_group": "I4/mmm", "share_of_atoms": 0.2, "formation_energy_eV_per_atom": -0.446, "structure_is_from": "the Materials Project"}], "energy_above_that_mixture_meV_per_atom": 11}, "structure": {"cell": {"a": 4.475, "c": 10.829}, "sites": [["Ba", "2a", 0, 0, 0], ["Zn", "4b", 0, 0.5, 0.2483], ["Ga", "2a", 0, 0, 0.6233], ["Ge", "2a", 0, 0, 0.3794]], "relaxed_in": "r²SCAN", "before_relaxation": {"source": "a calculated one from the Open Quantum Materials Database", "space_group": "I4mm", "cell": {"a": 4.524, "c": 10.951}, "sites": [["Ba", "2a", 0, 0, 0], ["Zn", "4b", 0, 0.5, 0.2488], ["Ga", "2a", 0, 0, 0.6225], ["Ge", "2a", 0, 0, 0.3805]]}}, "notes_on_the_results": {"notes": ["No lower state came from starting with parallel spins."]}, "run_times": {"relaxation_and_ground_state": ["The learned potential PET-MAD, first guess at the structure, which DFT may not use (5 atoms): 16 s on 4 vCPUs (AMD EPYC).", "r²SCAN single point, 5 runs (5 atoms): from 9 s (288 k-points, light settings) to 16 s (864 k-points) on 4 vCPUs (AMD EPYC), summing to 59 s.", "r²SCAN relaxation (5 atoms, 400 k-points, 6 steps): 19 s on 4 vCPUs (AMD EPYC).", "r²SCAN single point with band energies (5 atoms, 400 k-points, bands at 184 k-points): 24 s on 4 vCPUs (AMD EPYC).", "Together these used 7.9 vCPU-minutes."]}}